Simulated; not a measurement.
{"material": "amorphous Zn₄₁Ga₃₂In₂₇ oxide", "nominal_atomic_percent": {"Ga": 13.94, "In": 11.76, "O": 56.43, "Zn": 17.86}, "how_its_cells_were_made": "The learned potential PET-MAD-S 1.6 cooled 6 melts of about 101 atoms (starting temperature 3000 to 3600 K) at 65 to 79 K/ps, with its pressure corrected to DFT's, to 45% of their starting temperature, and then to 300 K in a few ps. VASP, in r²SCAN+rVV10 without spin, then relaxed each glass's atoms and volume at 0 K. Springs kept the hot anions from pairing. So fast a quench leaves more disorder than a real glass has, and the composition may really crystallise or unmix.", "cells": 6, "density": {"method": "The volume that VASP's r²SCAN+rVV10 gave after the learned potential's quench.", "known_error": "It was 4% from the measured density (root mean square) in 45 oxide glasses and dense films.", "g_per_cm3": 5.82}, "thermal_conductivity": {"method": "Calculated by the harmonic theory of Allen and Feldman, in r²SCAN+rVV10 without spin, by our plane-wave PAW DFT code. That relaxed each cell's atoms again at its volume, to 0.003 eV/Å, and found its force constants by perturbation theory, at 500 eV and Γ. They were interpolated to 4×4×4 wavevectors, with the long-ranged forces of the Born charges. A mode's diffusivity sums its couplings to the others by the heat flux, and we gave that sum's delta function a Gaussian's standard deviation of 0.95 to 0.97 meV, which is four spacings of the lower half of the modes. The modes have Bose–Einstein statistics, and the structure is frozen at every temperature. Anharmonicity, the long free paths of sound waves, any electrons' heat and a film's interfaces are left out.", "known_error": "It usually reads low, and it failed its check on films. For about 55 bulk oxide glasses at room temperature, it gave a median 0.8 of the measured value, and 0.65 to 1.1 for eight in ten. About a quarter of those were measured as diffusivities, which we multiplied by our own heat capacities. For 19 oxide and nitride films the median was 0.8 too, but that range was 0.5 to 1.6, and it predicted the changes between one laboratory's films no better than assuming none. In–Zn and In–Ga–Zn oxides read 0.45 to 0.75, and no oxide of Hf or Zr could be checked. Other temperatures are nearly unchecked, and the cold values can be much lower still, as Si₃N₄'s was at 100 K.", "numerical_tests": "In tests on three to fourteen oxide cells each, other k-points, a higher cutoff or HSE06 moved the value at 300 K by under 2%. Twice the atoms moved Al₂O₃'s by 2%, and SiO₂'s by −1 ± 8%. VASP's force constants, with our own sum, agreed within 3% in two cells.", "at_300_k_w_per_m_k": 0.772, "its_standard_error_over_the_cells": 0.01, "by_cell_at_300_k_w_per_m_k": {"1": 0.806, "2": 0.804, "3": 0.766, "4": 0.752, "5": 0.784, "6": 0.718}, "thermal_diffusivity_at_300_k_mm2_per_s": 0.299, "by_temperature_w_per_m_k": {"100 K": 0.459, "150 K": 0.589, "200 K": 0.675, "250 K": 0.732, "300 K": 0.772, "400 K": 0.819, "500 K": 0.845, "600 K": 0.86}}, "minimum_thermal_conductivity": {"method": "Cahill and Pohl's formula, for comparison, with the speeds of sound from Voigt's averages of VASP's r²SCAN+rVV10 elastic constants. For those a learned potential proposed how the ions follow a strain.", "known_error": "For about 75 oxides and nitrides, the value at 300 K was a median 1.0 times the measured one, and 0.7 to 1.6 for eight in ten. Such cells' Young's moduli average about a fifth under the measured ones, so the speeds are probably a tenth low.", "longitudinal_and_transverse_speeds_km_per_s": [5.05, 2.58], "at_300_k_w_per_m_k": 0.94, "at_high_temperature_w_per_m_k": 1.1}, "thermodynamics": {"method": "Our harmonic sums over the same r²SCAN+rVV10 modes of our DFT code, at constant volume.", "known_error": "They weren't checked against measurements. They leave out anharmonicity, expansion, the glass transition and the configurational entropy.", "heat_capacity_j_per_g_k": {"100 K": 0.205, "150 K": 0.293, "200 K": 0.359, "250 K": 0.408, "300 K": 0.444, "400 K": 0.488, "500 K": 0.513, "600 K": 0.528}, "vibrational_entropy_at_300_k_j_per_k_and_mole_of_atoms": 22.1, "zero_point_energy_mev_per_atom": 62.6}, "vibrations": {"method": "Our sums over the same harmonic r²SCAN+rVV10 modes and Allen–Feldman diffusivities of our DFT code, with the cells pooled. A participation ratio is 1 where all atoms share a mode's energy equally.", "known_error": "They weren't checked against measurements. In four cells of various glasses, VASP's wavenumbers agreed within about 5 cm⁻¹ (root mean square). So small a cell describes the lowest band poorly, and overstates a localised mode's participation ratio.", "columns": ["per cent of the modes", "their mean diffusivity in mm²/s", "per cent of the conductivity at 300 K", "their mean participation ratio at Γ", "per cent of the infrared intensity at Γ, by the Born charges of every cell"], "by_wavenumber_per_cm": {"0 to 50": [1.9, 0.849, 6.8, 0.19, 0.3], "50 to 100": [9.8, 0.451, 18.6, 0.31, 1.2], "100 to 150": [12.7, 0.391, 20.6, 0.34, 2.2], "150 to 200": [10.1, 0.361, 14.8, 0.4, 3.8], "200 to 250": [8.9, 0.299, 10.3, 0.41, 5.5], "250 to 300": [7.5, 0.21, 5.8, 0.37, 6.0], "300 to 350": [6.6, 0.189, 4.4, 0.29, 9.4], "350 to 400": [5.5, 0.197, 3.6, 0.24, 10.8], "400 to 450": [5.3, 0.199, 3.2, 0.2, 15.9], "450 to 500": [5.5, 0.205, 3.2, 0.21, 11.5], "500 to 550": [5.7, 0.196, 2.9, 0.21, 10.4], "550 to 600": [5.9, 0.169, 2.3, 0.19, 7.9], "600 to 650": [5.2, 0.167, 1.8, 0.16, 6.0], "650 to 700": [4.4, 0.129, 1.1, 0.12, 4.3], "700 to 750": [3.3, 0.081, 0.5, 0.08, 3.0], "750 to 800": [1.4, 0.038, 0.1, 0.04, 1.3], "800 to 850": [0.3, 0.015, 0.0, 0.02, 0.3], "850 to 900": [0.1, 0.006, 0.0, 0.01, 0.1]}}, "dielectric_response": {"method": "Perturbation theory in r²SCAN+rVV10 by our DFT code, on a shifted 2×2×2 mesh, with the ions' part from the harmonic modes at Γ. One soft mode can dominate that part in a cell, so these are medians over every cell.", "known_error": "These weren't themselves checked against measurements. In 356 oxide cells both constants were a median 2% above those of a method in VASP, whose static constant erred by about 25% against measured oxides. That one was 1.6 to 1.8 times too high for five of nine films with much La or Zr, and only 0.4 to 0.6 of the four highest measured constants, those of Nb₂O₅, SrTa₂O₆, LaLuO₃ and a bismuth borate.", "electronic_dielectric_constant": 4.04, "static_dielectric_constant": 14.6, "mean_born_charges_e": {"Ga": 2.84, "In": 3.2, "O": -2.05, "Zn": 2.13}}, "run_times": ["r²SCAN+rVV10 relaxation, perturbation theory with a field and Allen–Feldman sums in our DFT code, 6 runs (101 atoms): 447 to 709 s each on 16 vCPUs (AMD EPYC)."]}